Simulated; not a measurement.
{"formula": "LaAuSnTe3", "space_group": "P2_1/m", "property": "band gap", "method": {"name": "HSE06, without phonons or spin–orbit coupling, but for the values that name the coupling", "program": "dft", "known_error": "In our tests on 27 semiconductors to which it gave under 1 eV, HSE06 missed the measured gap by 0.2 eV on average."}, "notes": ["The change that spin–orbit coupling makes to the gap is from HSE06 made self-consistent with it.", "Coordinates of k are in the reciprocal axes of the conventional cell."], "values": {"band_gap_eV": 0.85, "gap_type": "indirect", "valence_top_at": "zone-boundary point k = (0.5, 0, −0.5)", "conduction_bottom_at": "Γ", "least_direct_gap_eV": 1.21, "least_direct_gap_at": "zone-boundary point k = (0.5, 0, −0.5)", "band_gap_with_spin_orbit_eV": 0.81, "least_direct_gap_with_spin_orbit_eV": 1.15}, "structure": {"cell": {"a": 8.996, "b": 4.339, "c": 9.741, "beta": 100.43}, "sites": [["La", "2e", 0.1671, 0.25, 0.2524], ["Au", "2e", 0.0772, 0.25, 0.5771], ["Sn", "2e", 0.6574, 0.25, 0.1518], ["Te", "2e", 0.0938, 0.25, 0.87], ["Te", "2e", 0.5923, 0.25, 0.8351], ["Te", "2e", 0.7438, 0.25, 0.491]], "relaxed_in": "r²SCAN+rVV10", "starting_structure": "a calculated one from the Alexandria database"}, "ground_state": {"method": "r²SCAN+rVV10", "program": "dft", "energy_above_hull_meV_per_atom": 86, "band_gap_eV": 0.56, "band_gap_with_spin_orbit_eV": 0.53, "magnetic_order": "none"}, "run_times": {"this_property": ["HSE06 single point with band energies (12 atoms, 48 k-points, bands at 5 k-points): 38 s on 32 vCPUs (AMD EPYC).", "HSE06 single point with band energies (12 atoms, 12 k-points, bands at 1 k-point): 14 s on 16 vCPUs (AMD EPYC).", "HSE06+SOC single point with band energies (12 atoms, 12 k-points, bands at 1 k-point): 58 s on 32 vCPUs (AMD EPYC).", "Together these used 55 vCPU-minutes."]}}